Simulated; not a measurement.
{"formula": "NiP2", "space_group": "C2/c", "property": "surface energy and band edges", "of": {"face": "(2 0 -1)", "termination": "P, with Ni at 0.18 Å beneath it as cut"}, "method": {"name": "r²SCAN on a slab, with HSE06 for the band edges that are marked so", "program": "dft", "known_error": "In our tests on ten faces, ionisation energies were on average 0.4 eV off in HSE06 and 0.8 in r²SCAN, and up to 1.1 and 1.7 too low (MgO), and seven faces' affinities 0.3 and 0.4 eV off on average, and up to 0.9 and 1.2; the surface energy is untested."}, "notes": ["The slab has no spin, so any moment that Ni would take up at the face is left out.", "The band edges given are the crystal's own.", "Broken P–P bonds may be left dangling, and a face that rebonds can have a far lower energy and other band edges.", "The surface stress is rough: in our test on one face of a metal, it went from 0.8 to 1.9 N/m with the mesh and the thickness.", "The cut breaks 7.3 Ni–P (2.19 Å) and 3.7 P–P (2.23 Å) bonds per nm², for the two new faces together.", "The slab is bare and stoichiometric. A learned potential (PET-OMat) chose its cut and starting positions, from which r²SCAN relaxed it, with its middle held. A reconstruction may have been missed.", "The remaining notes are on the crystal's structure and ground state.", "A real form can lie above another if it is made at high pressure or temperature. DFT can also misrank two forms, as r²SCAN puts rutile above anatase, and hcp Co above bcc."], "caution": "Some of these results are doubtful; see the notes after them.", "values": {"surface_energy_J_per_m2": 1.36, "ionisation_energy_eV": 5.32, "electron_affinity_eV": 4.83, "ionisation_energy_hse06_eV": 5.74, "electron_affinity_hse06_eV": 4.53, "work_function_eV": 4.96, "gap_at_face_eV": 0.0, "tensile_surface_stress_averaged_over_directions_N_per_m": -0.8, "outer_atoms_move_out_from_slab_middle_A": {"P": 0.04}}, "structure": {"cell": {"a": 6.472, "b": 5.574, "c": 5.596, "beta": 119.16}, "sites": [["Ni", "4c", 0.25, 0.25, 0], ["P", "8f", 0.1953, 0.115, 0.3332]], "relaxed_in": "r²SCAN", "starting_structure": "a measured one from the Crystallography Open Database", "slab": {"atoms": 42, "thickness_A": 22.5, "surface_cell": {"a": 5.57, "b": 5.65, "gamma": 119.6}}}, "ground_state": {"method": "r²SCAN", "program": "dft", "energy_above_hull_meV_per_atom": 20, "magnetic_order": "none"}, "notes_on_the_results": {"notes": ["Relaxing forms new Ni–P bonds of 2.44 Å in place of severed ones.", "The face has states of its own at the Fermi level. Moments or a larger reconstruction could open a gap and lower the energy.", "HSE06 was run on a mesh that is coarse for a slab with no gap, so its band edges are less sure.", "The remaining notes are on the crystal's structure and ground state.", "The crystal lies 20 meV per atom above another structure of this formula, one built by analogy with a form of CoP₂, in space group Pnnm.", "In r²SCAN, a gap as narrow as this crystal's is often half the real one, or less."]}, "run_times": {"this_property": ["The learned potential PET-OMat, first guess at the structure, which DFT may not use (6 atoms): 9 s on 4 vCPUs (AMD EPYC).", "The learned potential PET-OMat, screening and relaxations of candidate slabs, 3 runs (at most 128 atoms): from 29 s (1 face) to 3.9 min (14 faces) on 16 vCPUs (AMD EPYC), summing to 4.9 min.", "r²SCAN relaxation in a fixed cell (30 atoms, 16 k-points, cell with vacuum, 6 steps): 3 s on one H100 GPU.", "r²SCAN relaxation in a fixed cell (30 atoms, 49 k-points, cell with vacuum, 3 steps): 46 s on 4 vCPUs (AMD EPYC 9R45).", "r²SCAN relaxation in a fixed cell, 7 runs (cell with vacuum): from 12 s (18 atoms, 81 k-points, 5 steps) to 89 s (42 atoms, 49 k-points, 5 steps) on 16 vCPUs, summing to 4.4 min.", "r²SCAN single point, 4 runs (cell with vacuum): from 30 s (18 atoms, 25 k-points) to 77 s (30 atoms, 100 k-points) on 4 vCPUs (Intel Xeon), summing to 3.6 min.", "r²SCAN single point, 8 runs: from 9 s (6 atoms, 2,100 k-points) to 36 s (42 atoms, 100 k-points, cell with vacuum) on 16 vCPUs, summing to 2.9 min.", "HSE06 single point with band energies, 2 runs (6 atoms, 175 k-points): 13 s (bands at 8 k-points) and 20 s (bands at 1 k-point) on 16 vCPUs.", "r²SCAN single point with band energies, 2 runs (6 atoms, bands at 1 k-point): 6 s (175 k-points) and 7 s (216 k-points) on 4 vCPUs (Intel Xeon).", "HSE06 single point, 3 runs (cell with vacuum): from 36 s (18 atoms, 25 k-points) to 1.8 min (30 atoms, 16 k-points) on 16 vCPUs, summing to 3.2 min.", "Together these used 4.6 vCPU-hours and 3 s of an H100.", "These runs were for 3 cuts of its faces together."]}}